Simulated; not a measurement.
{"formula": "Sr2TiSnO6", "space_group": "Fm-3m", "property": "point defect", "of": {"defect": "Sn vacancy"}, "method": {"name": "r²SCAN supercell at one k-point, searched from several starting structures in PBEsol, corrected for its size, and set against HSE06's band edges", "program": "VASP 6.6.1, with our DFT code for the band edges and the permittivity, and pydefect 0.10.1 for the correction"}, "notes": ["Only the nearest neighbours are listed, so longer bonds may be left out.", "The remaining notes are on the crystal's structure and ground state.", "In a wide-gap oxide of Ti, V, Nb, Ta, Mo or W, the gap in r²SCAN is typically 0 to 15% below the measured edge of absorption, by our tests."], "caution": "Some of these results are doubtful; see the notes after them.", "structure": {"cell": {"a": 7.968}, "sites": [["Sr", "8c", 0.25, 0.25, 0.25], ["Ti", "4a", 0, 0, 0], ["Sn", "4b", 0.5, 0.5, 0.5], ["O", "24e", 0.2445, 0, 0]], "relaxed_in": "r²SCAN", "starting_structure": "a calculated one from the Materials Project"}, "values": {"stable_charges": null, "transition_levels": null, "formation_energy_with_fermi_level_at_valence_band_top_eV": null, "formation_energy_with_fermi_level_in_mid_gap_eV": null}, "ground_state": {"method": "r²SCAN", "program": "our DFT code", "energy_above_hull_meV_per_atom": 16, "magnetic_order": "none"}, "notes_on_the_results": {"notes": ["Charges from +2 to −4 were calculated, in a supercell of 60 atoms whose images lie 9.8 Å apart. There, at one mean-value k-point, away from Γ, VASP relaxed 18 defect structures with PBEsol, and then, with r²SCAN, the best at each charge that the defect held. A relaxation stops, often at its first step in the second functional, once it is predicted to gain under 4 meV more in the first or 8 meV in the second, and that gain is counted. One that runs out of steps may have up to 50 meV left. The size correction (after Kumagai and Oba) uses a static permittivity of 40.", "The band edges are HSE06's, by our DFT code, 4.8 eV apart. Aligned by the mean electrostatic potential, HSE06's valence-band top lies 0.76 eV below r²SCAN's, and its conduction-band bottom 0.54 eV above r²SCAN's, whose gap is 3.55 eV with the supercell's settings. These values leave out spin–orbit coupling, which hardly changes the ground state's gap. Unless it is said below, a deep level stays put while those edges move, so its depth changes by that edge's shift.", "The defect's levels aren't settled, since at a charge of −1, −2 and −3 the whole cell rearranged. Started from the same rearrangement, the perfect supercell falls by 0.73 eV in PBEsol, so at the search's rough settings the crystal itself isn't stable.", "The study goes on without counting those runs of the defect, so none of the numbers below is settled. That leaves no calculated state at a charge of −1, −2 and −3, though one there may be stable. It may lie far lower, so any formation energy below may be far too high, and any charge beyond those that were calculated is a guess. Started from the distortion around one of the defect's states, the perfect supercell falls by 0.73 eV in PBEsol, and each state's energy may hold a gain of that kind. As the Fermi level rises through the gap, the defect's charge goes from +2 to +1, then 0, then −4. (+2/+1) lies 0.90 eV above the valence-band top and 3.95 eV below the conduction-band bottom. (+1/0) lies 1.30 eV above the valence-band top and 3.55 eV below the conduction-band bottom. (0/−4) isn't settled: at a charge of −1, a state that holds its hole may be missing. The charge of 0 may not be stable at all, since the state at a charge of −3 may lie lower.", "At a charge of −4, its 6 nearest O (at first 2.04 Å away) move about 0.1 Å outwards. At a charge of 0, one O atom nearby moves 1.7 Å, and then has 2 O at 1.47 Å. At a charge of +1, with one unpaired electron and 87% of the atoms' spin on three O, one O atom nearby moves 1.6 Å towards the site, and then has 2 O at 1.36 Å. At a charge of +2, one O atom nearby moves 1.8 Å, into the empty site, and then has 2 O at 1.40 to 1.54 Å, while one other O atom moves 1.4 Å, and 4 atoms have between them formed 3 O–O bonds of 1.40 to 1.54 Å.", "Formation energy, not settled: 1.10 eV with the Fermi level in mid-gap (2.55 eV at the valence-band top and −8.59 eV at the conduction-band bottom), under the conditions of growth that favour the defect most, with a chemical potential, counted from the element at 0 K, of −3.99 eV for Sn, in equilibrium with O₂ gas at 1000 K and 1 bar, solid SrSnO₃ from the Materials Project, solid SrTiO₃ from the Materials Project and solid Sr₄Ti₃O₁₀ from the Materials Project. Under the conditions that favour it least, it costs 3.99 eV more. Where the energy is below zero, the defect would form until it had moved the Fermi level. These energies put the crystal 16 meV per atom above its competing phases of other formulas, which is within the functional's error, so it is taken as level with them, which narrows the chemical potentials' range or fixes them.", "At a charge of +1 the defect can capture an electron from the conduction-band bottom, which frees 3.55 eV. Its luminescence isn't settled, since its levels aren't, so these numbers are only for information. The atoms then move, by 2.5 amu^½ Å in mass-weighted distance, and give 1.26 eV to phonons, so the emission peaks at 2.29 eV. Of that relaxation, 0.42 eV is the correction for the cell's size, mostly for the ions' polarisation beyond it. The motion and its forces are only those within the cell. By the forces that set off that motion, the phonons' mean energy is 92 meV, and so the Huang–Rhys factor is 14. That makes the band 0.80 eV wide at half its height in the cold, and 0.82 eV at 300 K. The two states' parabolas cross 1.0 eV up, which is the classical barrier to capture without light. Any error in HSE06's gap passes into these energies.", "At a charge of −1, −2 and −3 at least one starting structure didn't settle, or rearranged the whole cell, and is left out. At a charge of −2 or above, the vacancy's holes can bond the anions around it in many ways. So further starting structures brought those anions together, or moved one towards the empty site. The most promising new structures, if any, were also relaxed in r²SCAN, and count where it finds them clearly lower. A still lower one isn't ruled out. Not every starting structure settled in the search for a distortion that traps a hole at a charge of −4, so a lower state at a charge of −3 may have been missed.", "These further numbers aren't settled. States at a charge of −1 and −2 aren't counted, since the whole cell rearranged. If they are counted, then by r²SCAN's own states, at +2, +1, 0, −1, −2 and −4, (0/−1) lies 1.33 eV above the valence-band top, (−1/−4) lies 1.57 eV above the valence-band top, the metastable (−1/−2) lies 1.76 eV above the valence-band top and the uncounted state at a charge of −2 misses being stable by 0.19 eV. A rearranged cell's energy may include the 0.73 eV that the perfect supercell gains too. With a calculated band mass of 1.8 free-electron masses, a hydrogen-like model would bind the hole at a charge of −3 by roughly 0.25 eV, though it doesn't hold for so tight an orbit."], "on_the_method": {"known_error": "This sort of defect wasn't checked systematically, but donors' levels deeper than 0.1 eV were 0.4 eV from measured ones on average, and anion vacancies' 0.6 eV; formation energies were 0.5 eV off for Schottky and Frenkel pairs, nearly all in halides, and a like calculation of neutral oxygen vacancies was 0.8 eV off."}}, "run_times": {"this_property": ["Our DFT code, HSE06 single point (10 atoms, 4×4×4 k-mesh): 10 s on 16 vCPUs (AMD EPYC).", "Our DFT code, r²SCAN single point with band energies (10 atoms, 5×5×5 k-mesh, bands at 4 k-points): 6 s on 4 vCPUs (AMD EPYC).", "Our DFT code, r²SCAN DFPT Γ-point phonons, permittivity and Born charges with their ground state (10 atoms, 4×4×4 k-mesh, further k-points of its own for the field's response): 29 s on 4 vCPUs (AMD EPYC).", "pydefect, finite-size charge corrections, 25 runs: 2 to 4 s each on 4 vCPUs, summing to 71 s.", "Its runs, timed or not, include those on the perfect crystal, and any on an element, but not those behind its hull of competing phases."]}}